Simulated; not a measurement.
{"formula": "Ba2Ni4CuSi4", "space_group": "C2/m", "property": "optical response and colour of a metal", "method": {"name": "r²SCAN", "program": "dft", "known_error": "In our tests on 21 metals, its reflectance near 633 nm missed the measured one by 4 percentage points in the median, but by 19 to 28 in copper, TiN and AuAl₂, and in an earlier test by 38 in VN."}, "notes": ["The spectrum is that of independent particles, without local fields or spin–orbit coupling. The free electrons' damping isn't calculated, but taken as 0.1 eV. The transitions between bands are smeared by 0.1 eV, and their lifetimes, which would smooth peaks and dips, are left out.", "A reflectance is a flat surface's at normal incidence, and the colour is that of its mirror reflection in daylight. They and ε are means over polarisations. The film is free-standing and has that mean ε, and the sunlight is AM1.5G. The sphere is far smaller than the wavelength, and a value for a range is a mean over photon energy.", "The lowest plasmon is taken as the first energy at which ε₁ rises through zero with an ε₂ under 2, or under 5 if that zero is sharp. The strongest peak of energy loss can lie far higher. Over 8 eV ε₁ often grazes zero, so the plasmon can be many eV wide, and another zero could have counted. Its energy hasn't been tested against measurement."], "structure": {"cell": {"a": 12.32, "b": 3.956, "c": 9.477, "beta": 118.45}, "sites": [["Ba", "4i", 0.3263, 0, 0.3607], ["Ni", "4i", 0.1655, 0, 0.9288], ["Ni", "4i", 0.464, 0, 0.8127], ["Cu", "2a", 0, 0, 0], ["Si", "4i", 0.0278, 0, 0.2916], ["Si", "4i", 0.3548, 0, 0.953]], "relaxed_in": "r²SCAN", "starting_structure": "a calculated one, made by putting other elements into a structure from the Materials Project or the Crystallography Open Database and relaxing it with the learned potential PET-OMat"}, "values": {"unscreened_plasma_energy_of_free_electrons_eV": 3.48, "least_unscreened_plasma_energy_over_polarisations_eV": 2.1, "polarisation_of_plasmon_and_onset": "in the direction in which the crystal conducts best", "lowest_plasmon_eV": 12.32, "interband_onset_eV": null, "reflectance_percent": {"450 nm": 40, "550 nm": 46, "633 nm": 52, "650 nm": 53}, "permittivity_at_633_nm": {"ε1": -2.2, "ε2": 12}, "interband_ε2": {"0.5 eV": 53, "0.75 eV": 31, "1 eV": 22, "1.25 eV": 16, "1.5 eV": 15, "2 eV": 12, "3 eV": 7.9, "5 eV": 6.7}, "plasmonic_quality_−ε1/ε2_at_633_nm": 0.18, "colour_CIELAB": {"L*": 74, "a*": 3, "b*": 8, "C*": 8}, "sunlight_absorbed_by_an_opaque_piece_percent": 46, "daylight_through_a_10_nm_film_percent": 40, "width_of_hyperbolic_range_eV": 0.0, "absorption_of_a_small_sphere_in_water_um2_per_um3": {"400 to 700 nm": 25, "700 to 1350 nm": 7.1}, "mean_interband_ε2_from_800_to_2500_nm": 25}, "ground_state": {"method": "r²SCAN", "program": "dft", "energy_above_hull_meV_per_atom": 39, "magnetic_order": "none"}, "notes_on_the_results": {"notes": ["The free electrons' plasma energy is 3.48 eV (4.7 along b, 3.2 at 26° from a and 2.1 at 55° from c). The plasmon is given for light polarised in the direction in which the crystal conducts best. That polarisation's ε₁ first rises through zero at 3.48 eV, but with an ε₂ of 6.7 that is too damped to count as a plasmon. The lowest zero that is sharp, or has little loss, is the plasmon at 12.32 eV.", "For light polarised in the direction in which the crystal conducts best, the ε₂ of the transitions between bands is already over 1 at 0.3 eV, the lowest energy that is looked at, so no onset is given. A clear window, in which it stays under 1 just above the plasmon, is looked for only where the plasmon lies under 5 eV.", "At 633 nm, by axis, ε is −4.7 + 9.8i along b, −4.5 + 11i at 14° from a and 2.8 + 15i at 42° from c. Depending on the polarisation, the reflectance runs from 46 to 54%, a contrast of 8 points.", "The absorption of a small sphere of it in water has no strong, clear peak between 0.5 and 5 eV, but rises to 58 μm² per μm³ by 5 eV. The sphere's plasmon needs ε₁ near −3.5 and a small ε₂.", "From 0.82 eV to 3.47 eV, ε₁ is negative for one polarisation and positive for another, and that is the widest of several such stretches. But to count as hyperbolic it has to be larger in size than ε₂ in both, and no such range is 0.05 eV wide. Within that stretch it comes nearest at 1.24 eV, where ε is −16 + 15i along b and 8.1 + 15i at 43° from c."]}, "run_times": {"this_property": ["r²SCAN single point with independent-particle optics (11 atoms, 300 k-points, 155 bands, k·p interpolation between the k-points): 59 s on 16 vCPUs (AMD EPYC)."]}}